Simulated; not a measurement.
{"formula": "Sc3Co2Si4", "space_group": "C2/m", "property": "surface energy and work function", "of": {"face": "(0 1 0)", "termination": "Sc3Co2Si4, with Sc3Co2Si4 at 1.95 Å beneath it as cut"}, "method": {"name": "r²SCAN on a slab", "program": "dft", "known_error": "In our r²SCAN tests, work functions were 0.2 eV too low on average and up to 0.7 (37 faces of 16 crystals), and five elements' mean surface energies within 21% of measurement; compounds' are untested."}, "notes": ["The slab has no spin, so any moment that Co would take up at the face is left out.", "The surface stress is rough: in our test on one face of a metal, it went from 0.8 to 1.9 N/m with the mesh and the thickness.", "The cut breaks 22.7 Sc–Si (2.76 to 2.85 Å), 5.7 Co–Si (2.22 Å), 5.7 Sc–Co (2.84 Å), 5.7 Sc–Sc (3.49 Å), 2.8 Co–Co (2.77 Å) and 2.8 Si–Si (2.46 Å) bonds per nm², for the two new faces together.", "The slab is bare and stoichiometric. A learned potential (PET-OMat) chose its cut and starting positions, from which r²SCAN relaxed it. A reconstruction may have been missed, and no other thickness was tried.", "The remaining notes are on the crystal's structure and ground state.", "r²SCAN puts the magnetic metals Cr, Fe and Co too low in energy beside many of their compounds, so one that has been made can seem unstable, most of all where that element is among its competing phases."], "structure": {"cell": {"a": 9.893, "b": 3.906, "c": 7.46, "beta": 107.41}, "sites": [["Sc", "2a", 0, 0, 0], ["Sc", "4i", 0.3782, 0, 0.3067], ["Co", "4i", 0.3109, 0, 0.6314], ["Si", "4i", 0.0937, 0, 0.4063], ["Si", "4i", 0.2828, 0, 0.9217]], "relaxed_in": "r²SCAN", "starting_structure": "a calculated one from the Alexandria database", "slab": {"atoms": 54, "thickness_A": 11.7, "surface_cell": {"a": 7.46, "b": 9.89, "gamma": 72.6}}}, "values": {"surface_energy_J_per_m2": 1.99, "work_function_eV": 4.26, "tensile_surface_stress_averaged_over_directions_N_per_m": 2.0, "outer_atoms_move_out_from_slab_middle_A": {"Sc": {"least": -0.18, "greatest": 0.01}, "Co": -0.13, "Si": 0.08}}, "ground_state": {"method": "r²SCAN", "program": "dft", "energy_above_hull_meV_per_atom": 24, "magnetic_order": "none"}, "run_times": {"this_property": ["The learned potential PET-OMat, first guess at the structure, which DFT may not use (9 atoms): 6 s on 4 vCPUs (Intel Xeon).", "The learned potential PET-OMat, screening and relaxations of candidate slabs, 3 runs (at most 112 atoms): from 24 s (1 face) to 3.6 min (17 faces) on 16 vCPUs, summing to 4.5 min.", "r²SCAN relaxation in a fixed cell, 4 runs (cell with vacuum): from 35 s (18 atoms, 100 k-points, 5 steps) to 4.4 min (54 atoms, 30 k-points, 6 steps) on 16 vCPUs (Intel Xeon), summing to 7.4 min.", "r²SCAN single point, 8 runs: from 26 s (9 atoms, 1,568 k-points) to 1.9 min (54 atoms, 56 k-points, cell with vacuum) on 16 vCPUs (Intel Xeon), summing to 7.8 min.", "Together these used 5.3 vCPU-hours.", "These runs were for 4 cuts of its faces together."]}}